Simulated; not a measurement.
{"film": "amorphous In–Ga–Zn oxide (In:Ga:Zn = 2:1:2)", "defect": "an oxygen vacancy", "series": "Oxygen vacancies in amorphous In–Ga–Zn oxide (In:Ga:Zn = 2:1:2), from site to site", "method": "Plane-wave PAW DFT in our DFT code, at the one k-point (¼, ¼, ¼) and at the film's own fixed lattice. r²SCAN found the structures, with the middle of a smooth cutoff at 330 eV in the searches and then at 540 eV. HSE06, DD-PBE0 and HISS are single points at those structures, at 510 eV. DD-PBE0 has 1/ε∞ = 0.265 of exact exchange, by the film's calculated ε∞, and HISS is a double range-separated hybrid. An even number of electrons was relaxed without spin, and then tested for a lower magnetic state in r²SCAN, but in the hybrids only at saddles with a narrow gap. \"HSE06, relaxed\" is no single point, but has each structure converged again in HSE06. At each charge DFT relaxed starting structures about the site, and for a full shell that stayed there a learned potential proposed more. The lowest form at the site was taken, which needn't be the lowest in the cell. Where hops were searched, it then settled, step by step, into any lower minimum that it reaches with its electrons kept, either over less than 0.2 eV or, if that minimum is no hop away, by a way no higher than its lowest hop. Values are for the settled form unless they say otherwise. A vacancy lies at that O site of the perfect film which is left over when all O are matched to those by the least movement, so it can move while trapped electrons stay on some of the same metals. An ionised one often settles at another site, and its main level then includes that move. Annealing, which wasn't done, would let an ionised one find lower sites and the glass close up further about it, and so raise its levels. A formation energy has the Fermi level at the conduction edge, counts O from ½O₂ and H from ½H₂ at rest, and has Kumagai and Oba's correction for a charge's images. A level (q/q′) is the Fermi level at which those charges tie. Levels are counted from the same method's conduction edge in the perfect cell, with its atoms at rest, so a negative one is in the gap and a positive one in the band. That edge is at Γ, from a 2×2×2 mesh. Electrons that spread over more than a quarter of the atoms are the band's, and give no value. Atoms' shares and charges, lengths and harmonic wavenumbers are r²SCAN's. A free energy adds the ideal gas and three modes for each atom that comes or goes, and no other change in the film's vibrations or edges. To see whether the glass itself had relaxed, each full shell's form was undone, with any missing O put back in the best of up to 25 holes. A form one hop away wasn't, and may include such a gain. It's the end of one of the lowest few hops, and others may end lower. In, Ga and Zn count as bonded to O within 2.65, 2.35 and 2.5 Å, and to H within 2.45, 2.2 and 2.25. A bond to O is broken or made if it passes that by 0.15 Å on both sides. Coordinates are in Å from the O, the vacant site, the H or the middle of two H.", "film's_making": "The film is modelled by 7 cubic, periodic and stoichiometric cells of 161 atoms, with no surface and no hydrogen of their own. A learned potential cooled each from a melt, at 10 K/ps from 1,900 to 700 K, at no pressure. 1 more of this film's cells was dropped for beginning to crystallise. r²SCAN relaxed the cells to zero pressure, though a cube keeps a shear stress of about 1 GPa, and aged them: it put a vacancy (neutral, and +2) or a proton at each O, or a hydride beside each metal atom, relaxed, undid that and relaxed again, and kept any form that was over 0.04 eV lower with no O–O or metal–metal bond. A wider search can still find lower ones. A sputtered or ALD film isn't made so, and its structure may differ.", "known_errors": "At 34 sites r²SCAN's search was repeated with twice the effort and another seed. Of their 60 forms, 49 kept their energy within 0.05 eV. Seven came out lower, by up to 0.4 eV (about 30% of r²SCAN's gap), and four higher, by up to 0.75. Forms in five compositions were relaxed again in cells eight times as large, in r²SCAN at the lower cutoff and with no new search. Some bare vacancies then gave their electrons to the band, and fell by 0.4 to 1.5 eV (30% of r²SCAN's gap or more), so the small cell can hold forms that a film wouldn't. They were all three neutral ones whose filled level lay within 0.3 eV of the conduction edge, three of 13 from there to 0.7, and seven of nine at +1 within 0.6, but none of 13 deeper forms. With electrons kept at the defect, 39 levels moved by 0.05 eV (root mean square; 4% of that gap), and 81 formation energies by 0.06, but 20 others, in which more than five atoms move over 0.5 Å, by 0.18 (15%). At the same structures, 16 r²SCAN levels differed in VASP by 0.04 eV, and 40 formation energies by 0.07 (root mean squares; 3 and 5% of the gap). From each method's conduction edge, 29 levels lay on average 0.57 eV higher in r²SCAN than in the RPA with G₀W₀'s edge, and 0.40 higher in HSE06 (19 and 14% of G₀W₀'s gap). DD-PBE0's and HISS's differed from the RPA's by 2 and 5% of it (root mean squares), though their gaps are 17% wider. Where the ionised vacancy barely stays at its site, how far it settles depends on the search. ", "lab_check": "We found no measured thermodynamic level or formation energy of this defect in an amorphous film, so those and their trends with composition are unchecked. In crystalline ZnO, each method makes the vacancy deep, with no stable +1 charge, as is observed. Its filled level's depth there was 32% (1.0 eV) less than its absorption peak's energy in HSE06, which misses our bar of 0.8 eV, and 9 to 11% less in DD-PBE0 and HISS. With no bar set, 53 neutral vacancies' filled levels in amorphous InGaZnO₄ were compared with the mean optical depths of states in two sorts of transistor, which were put down to vacancies only by comparison with DFT. On average HSE06's were 17 and 31% too shallow, DD-PBE0's 36 and 13% too deep, and HISS's within 15%. HSE06's gap of amorphous InGaZnO₄ is 21% under measured ones, and DD-PBE0's and HISS's are 8 to 9% over.", "cell": {"atoms": "In28 Ga14 Zn28 O91", "side_Å": 12.69, "film's_density_g/cm³": 6.03}, "site": "cell 7, site 113 (InGaZn), an O that was chosen at random, apart from its cell's others", "that_O_in_the_perfect_film": {"its_metals_(and_how_many_O_each_has)": "Ga at 1.83 Å (4 O), Zn at 1.98 Å (4 O), In at 2.25 Å (5 O)", "Bader_charge_e": -1.3, "electron's_potential_energy_over_the_mean_at_O_eV": -0.03, "atoms_within_3.5_Å_xyz": "O 0.00 0.00 0.00; Ga 1.75 0.48 0.26; Zn -0.71 1.21 -1.40; In -1.12 -1.93 0.30; Zn 0.63 -1.10 2.57; O 2.69 0.13 -1.31; O 2.35 -0.22 1.89; O -2.62 1.15 -1.14; O -1.65 -1.22 2.31; O -0.01 0.61 -3.08; O 2.25 2.21 0.80; O -0.07 -3.05 -1.27; O 0.27 -2.82 1.79"}, "cell's_gap_eV": {"r²SCAN": 1.11, "HSE06": 2.23, "DD-PBE0": 3.07, "HISS": 3.14, "HSE06, relaxed": 2.27}, "calculated_static_permittivity_in_the_correction": 13.2, "charges": [{"charge": "+2", "starting_structures": "27, of which 5 went to another place or bonding", "film's_change": {"furthest_move": "Ga by 1.62 Å", "move_over_0.5_Å": "1 Ga, 3 O, 1 In and 2 Zn", "bonds_broken": "1 In–O, 2 Ga–O and 3 Zn–O", "bonds_made": "1 In–O, 2 Ga–O and 3 Zn–O"}, "atoms_within_3.5_Å_xyz": "O 1.79 -0.43 1.70; Zn -1.00 1.47 -1.98; Zn 0.20 -1.14 2.44; Ga 2.64 -0.89 0.20; O -2.47 0.89 -0.97; O -1.70 -1.09 1.99; O 2.73 -0.09 -1.45; In -1.52 -2.67 0.38; O 0.02 0.38 -3.07; O -0.14 -3.15 -1.22", "formation_energy_eV": {"r²SCAN": 3.2, "HSE06": 3.24, "DD-PBE0": 3.93, "HISS": 3.88, "HSE06, relaxed": 3.33}, "of_which_the_images'_correction_in_r²SCAN_eV": 0.35, "a_lower_form_one_hop_away": {"hop": "the vacancy moves", "barrier_in_r²SCAN_eV": 0.49, "formation_energy_eV": {"r²SCAN": 2.93, "HSE06": 3.08, "DD-PBE0": 3.8, "HISS": 3.9, "HSE06, relaxed": 3.11}}}, {"charge": "+1", "starting_structures": "3, of which 1 gave electrons to the conduction band", "trapped_electrons": {"of_the_highest_filled_level": "Ga with 3 O has 28% (and gains 0.50 e), Zn with 3 O has 17% (and gains 0.19 e)", "closest_of_those_metals": "Ga–Zn at 2.89 Å, against 3.06 in the perfect film"}, "film's_change": {"furthest_move": "In by 0.70 Å", "move_over_0.5_Å": "1 In and 1 O", "bonds_broken": "1 Zn–O", "bonds_made": "1 In–O"}, "trapped_electrons'_Kohn–Sham_level_eV": {"r²SCAN": -1.11, "HSE06": -1.79, "DD-PBE0": -2.58, "HISS": -2.47, "HSE06, relaxed": -1.68}, "formation_energy_eV": {"r²SCAN": 3.57, "HSE06": 3.65, "DD-PBE0": 4.03, "HISS": 4.33, "HSE06, relaxed": 3.68}, "of_which_the_images'_correction_in_r²SCAN_eV": 0.11}, {"charge": "0", "starting_structures": "32", "trapped_electrons": {"of_the_highest_filled_level": "Ga with 3 O has 24% (and gains 0.75 e), Zn with 3 O has 20% (and gains 0.39 e)", "closest_of_those_metals": "Ga–Zn at 2.45 Å, against 3.06 in the perfect film"}, "film's_change": {"furthest_move": "In by 0.67 Å", "move_over_0.5_Å": "1 In", "bonds_broken": "1 Zn–O", "bonds_made": "1 In–O"}, "atoms_within_3.5_Å_xyz": "Ga 1.54 0.80 0.10; Zn -0.46 1.27 -1.24; Zn 0.46 -1.00 2.37; O -1.59 -0.96 1.96; O -2.35 0.99 -0.97; O 2.16 -0.12 1.69; In -1.48 -2.48 0.40; O 2.66 0.22 -1.36; O -0.07 0.61 -3.07; O -0.11 -3.06 -1.20; O 2.39 2.33 0.87; O 0.18 -2.90 1.89", "trapped_electrons'_Kohn–Sham_level_eV": {"r²SCAN": -0.79, "HSE06": -1.4, "DD-PBE0": -2.17, "HISS": -1.95, "HSE06, relaxed": -1.46}, "formation_energy_eV": {"r²SCAN": 3.03, "HSE06": 2.86, "DD-PBE0": 2.89, "HISS": 3.2, "HSE06, relaxed": 2.86}}], "level_(+2/0)_from_the_conduction_edge_eV": {"r²SCAN": -0.09, "HSE06": -0.19, "DD-PBE0": -0.52, "HISS": -0.34, "HSE06, relaxed": -0.23}, "that_level_with_the_lower_forms_one_hop_away_eV": {"r²SCAN": 0.05, "HSE06": -0.11, "DD-PBE0": -0.46, "HISS": -0.35, "HSE06, relaxed": -0.12}, "stable_charge_at_the_conduction_edge,_before_any_hop": {"r²SCAN": "0", "HSE06": "0", "DD-PBE0": "0", "HISS": "0", "HSE06, relaxed": "0"}, "those_methods_agree_on_it": true, "levels_with_every_charge_at_the_chosen_site_eV": {"(+2/+1)": {"r²SCAN": 0.37, "HSE06": 0.41, "DD-PBE0": 0.1, "HISS": 0.45, "HSE06, relaxed": 0.36}, "(+1/0)": {"r²SCAN": -0.55, "HSE06": -0.79, "DD-PBE0": -1.14, "HISS": -1.13, "HSE06, relaxed": -0.82}}, "correlation_energy_U_there,_the_second_electron's_level_less_the_first's_eV": {"r²SCAN": -0.92, "HSE06": -1.19, "DD-PBE0": -1.25, "HISS": -1.58, "HSE06, relaxed": -1.18}, "notes": ["At charge +2, the film doesn't go back once the defect is undone, but in r²SCAN stays 0.35 eV over where it began.", "At charge +1, the program warns of unconfirmed_state in HSE06 and DD-PBE0.", "In r²SCAN, the other charge is the stable one after that hop."], "note_on_the_runs": "A run of rough relaxations has up to four, with the time of all and the steps of the longest.", "run_times": ["rough r²SCAN relaxations of a search, in our DFT code, 26 runs (160 to 161 atoms): 63 to 581 s each on 8 vCPUs (AMD EPYC, Intel Xeon).", "relaxations with a learned potential, and not DFT, 2 runs (160 atoms): 5 to 6 s each on one shared H100.", "r²SCAN relaxation and single point, in our DFT code, 5 runs (160 to 161 atoms): 143 to 431 s each on 8 vCPUs (AMD EPYC).", "single points in HSE06, DD-PBE0, HISS, with the search for lower states, in our DFT code, 4 runs (160 to 161 atoms): 36 to 150 s each on one H200.", "HSE06 relaxation and single point, in our DFT code, 4 runs (160 to 161 atoms): 20 to 61 s each on one H200.", "rough r²SCAN relaxations of a search, in our DFT code (160 atoms): 157 s on 4 vCPUs (AMD EPYC).", "the molecule O₂ in each method, in our DFT code (2 atoms): 48 s on one H200.", "r²SCAN force constants by finite differences, in our DFT code (161 atoms): 150 s on 8 vCPUs (AMD EPYC).", "rough r²SCAN relaxations of a search, in our DFT code (161 atoms): 15 s on one H100.", "r²SCAN relaxation and single point, in our DFT code (161 atoms): 20 s on one H200.", "single points in r²SCAN, HSE06, DD-PBE0, HISS, with the search for lower states, in our DFT code (161 atoms): 128 s on one H200.", "single points in HSE06, with the search for lower states, in our DFT code (161 atoms): 36 s on one H200."]}